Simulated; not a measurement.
{"formula": "Li4MnTiO6", "space_group": "C2", "property": "effective masses", "method": {"name": "r²SCAN+U without spin–orbit coupling or phonons, as the bare bands' conductivity masses, averaged over each edge's carriers at 300 K", "program": "The DFT code and BoltzTraP2 26.3.1"}, "notes": ["A carrier's mass is the harmonic mean over directions.", "The distance to the next band is the least at one k-point, among the states within 0.1 eV of the edge.", "A density-of-states mass is that of one band with both spins which would hold as many carriers.", "The moments are held in their order, which a real crystal may have lost at 300 K. Another order, even of nearly the same energy, can halve or double a heavy mass.", "These masses can depend strongly on the U, and with the same U two codes differed by a quarter in one of our tests. Real carriers in such a crystal may hop as small polarons, which are left out.", "Coordinates of k are in the reciprocal axes of the conventional cell.", "The remaining notes are on the crystal's structure and ground state.", "In our tests on oxides, the gap in r²SCAN with a U missed measured ones by 0.5 eV on average, and was about as often too wide as too narrow.", "r²SCAN+U can choose the wrong magnetic order, or give one to a crystal that really has none."], "caution": "Some of these results are doubtful; see the notes after them.", "structure": {"cell": {"a": 4.992, "b": 8.638, "c": 5.04, "beta": 109.43}, "sites": [["Li", "2a", 0, 0, 0], ["Li", "2a", 0, 0.321, 0], ["Li", "2a", 0, 0.6464, 0], ["Li", "2b", 0, 0.1584, 0.5], ["Mn", "2b", 0, 0.4907, 0.5], ["Ti", "2b", 0, 0.825, 0.5], ["O", "4c", 0.2193, 0.6544, 0.7297], ["O", "4c", 0.2405, 0.4815, 0.2749], ["O", "4c", 0.2483, 0.3387, 0.7261]], "relaxed_in": "r²SCAN+U (U = 1.7 eV on Mn and 1.4 eV on Ti)", "starting_structure": "a calculated one from the Open Quantum Materials Database"}, "values": {"electron_mass_mₑ": 4.3, "electron_masses_by_direction_mₑ": {"along [101]": 2.4, "along b": 5.3, "along [10−1]": 9.8}, "electron_density_of_states_mass_mₑ": 4.8, "effective_density_of_conduction_states_at_300_K_per_cm3": 2.7e+20, "conduction_bottom_at": "near k = (0.24, 1, 0.32)", "distance_to_the_next_conduction_band_of_its_spin_eV": 0.1, "distance_to_the_conduction_bottom_of_the_other_spin_eV": 0.52, "hole_mass_mₑ": 2.9, "hole_masses_by_direction_mₑ": {"at 10° from [101]": 1.8, "along b": 2.6, "at 11° from [10−1]": 11}, "hole_density_of_states_mass_mₑ": 3.1, "effective_density_of_valence_states_at_300_K_per_cm3": 1.4e+20, "valence_top_at": "near k = (0.16, 1, −0.11)", "distance_to_the_next_valence_band_of_its_spin_eV": 0.16, "distance_to_the_valence_top_of_the_other_spin_eV": 0.15}, "ground_state": {"method": "r²SCAN+U", "program": "dft", "energy_above_hull_meV_per_atom": 6, "magnetic_order": "ferromagnetic", "kind_of_order_is_decided_in_this_method": false}, "notes_on_the_results": {"notes": ["HSE06 puts the valence top at zone-boundary point k = (0, 1, 0), so the holes' masses may differ from these.", "The remaining notes are on the crystal's structure and ground state.", "The magnetic order is undecided, since the lowest states are too close to rank with confidence.", "The gap depends on the order: in r²SCAN+U and on the same k-points, another state, with opposed spins and no net moment, has a gap that is 0.23 eV wider."], "on_the_method": {"known_error": "We have no test on magnets or on bands as narrow as its electrons', whose masses depend strongly on the functional and the U, and whose real carriers often hop as small polarons."}}, "run_times": {"this_property": ["r²SCAN+U single point with band energies, 6 runs (12 atoms, 8×8×8 k-mesh, spin-polarised): from 19 s (bands at 2 k-points) to 63 s (bands at 320 k-points) on 16 vCPUs (Intel Xeon), summing to 3.3 min.", "BoltzTraP2, band interpolation and Boltzmann transport (12 atoms, 8 bands, 644 irreducible k-points): 12 s on 4 vCPUs (AMD EPYC).", "Together these used 54 vCPU-minutes."]}}